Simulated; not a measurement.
{"film": "TiSi2", "face": "C54-TiSi₂(131)", "precursor": "Ti(CH3)Cl3", "co_reactants": ["SiH3Cl"], "about": "A calculated cycle of thermal atomic layer deposition (ALD), in growth on one face of the film itself, so it says nothing of nucleation on another material. Its values are calculated, and use a measurement only where they say so. The precursor and the process may never have been tried, and volatility wasn't calculated. * marks an adsorbed species, (g) a gas and (s) a solid. Formulas show which atoms are joined, and no multiple bonds.", "caveat": "In rev-vdW-DF2's tests of this slab with Cl, CO and an adatom, a finer k-mesh than the energies' moved an energy of adsorption by up to 0.01 eV (0.8%), a wider cell (where the site was the same) by 0.008 eV (0.5%), and more held layers by 0.01 eV (0.7%), where the percentages are of those energies' mean size. By rev-vdW-DF2's static energies this ending would take up more Si even at the film's Si-poor limit, so a lone fragment here binds to a face that would probably be partly covered. The film is taken to be this form of the crystal, though it may grow in another, or be amorphous.", "series": ["Thermal ALD on C54-TiSi₂(131) with SiH3Cl, in which the metal's precursor changes", "Thermal ALD on C54-TiSi₂(131) from Ti(CH3)Cl3, in which the co-reactant changes", "Thermal ALD from Ti(CH3)Cl3 and SiH3Cl, in which the film or its face changes"], "conditions": "Ti(CH3)Cl3 at 10 Pa for 2 s, then SiH3Cl at 100 Pa for 10 s, each followed by 5 s in vacuum.", "method": {"slab": "The slab was cut from the crystal at rev-vdW-DF2's lattice (a = 4.805, b = 8.267, c = 8.541 Å), and is 7.5 Å thick, with its lowest 50% of atoms held and Si and Ti outermost. In rev-vdW-DF2 its surface energy is 10% above that of the lowest face that was tried, (111), at chemical potentials midway between those of the film's equilibria with its two neighbouring solids.", "dft": "Plane-wave PAW DFT in our DFT code. Each adsorbed fragment and each step was calculated alone on a slab about 11 to 14 Å wide. Learned potentials proposed poses and paths, and rev-vdW-DF2 gave the structures and the adsorbates' harmonic vibrations. r²SCAN+rVV10, optB88-vdW and RPBE are single points on those. optB88-vdW is close kin to rev-vdW-DF2, so their agreement shows little. RPBE has no dispersion, and can leave a molecule unbound on those structures, which acts as a false barrier to its landing, so its kinetics means little for bulky precursors.", "network": "The steps were listed by rule: the loss of each ligand, the scissions of small fragments, chosen transfers of H and of ligands, and the ways to volatile products. A step outside that list may be faster. A metal complex or silane that any of our cycles doses is taken only in the pose in which it lands, even where a step makes it on the face. Some have a form that is lower by 0.2 to about 2 eV, so such a step can be far too slow. No step here joins C* to C2*, which can matter. ", "rates": "Harmonic transition-state theory, on the adsorbates' own modes less a saddle's lowest, with those under 50 cm⁻¹ raised to that, and ideal gases with their full entropy. There's no tunnelling, and equivalent paths count once. Diffusion and a molecule's landing in its adsorbed state are assumed to have no barrier. An atom joins or leaves a solid, with no barrier, as a bare adatom. On a flat face a lone one usually lies well above the solid, so the last ligand may leave more easily at a real step or island. A metal atom can also do so with one of the face's O, as at a kink, and in a further run with one halogen. Either can give etching, which may or may not be real. Where DFT's layers of a compound film's own elements, or of Al or Zn, gather into islands, atoms also pass straight between those and the solids, which can speed etching as well as growth, though a step's values are a lone adatom's. Other atoms first have to leave theirs.", "simulation": "Our own mean-field rate equations, with 15 sites a nm² and nothing fitted to measurements, ran from the clean face for up to 100 cycles. Residues can go on building up for thousands, so even a growth that isn't marked as still changing may later fall, or stop. By-products never return, one with a metal, Si or B but no C or H leaves no faster than its vapour pressure in that functional allows (where it isn't also a reactant, and the calculated solids and 100 Pa of O2 can make it up; RPBE's is often many powers of ten above the others', and can give false etching), and the face keeps its structure. In a cycle, residues stay on top and block the face, and a solid that their chemical potentials favour is only noted. The precursor was also run by itself, on the steps that all its cycles on this face share, and once more with its metal's carbides, nitrides, oxides and phosphides free to grow and one atomic layer of the film within reach. Any carbon of its own can also become graphite, with no barrier, in a third such run, and in no other. In those three its own O, and its N except on a nitride, are crowded as its other fragments are. No other solid has a surface of its own, so the model can miss the growth of an oxide that ends a real window. The cycles ended sooner only where they repeated exactly, or were very slow to integrate. Any others are marked as still changing if their deposit varied by over 5% plus 0.005 atoms a nm² in the last 30, unless they swing. A swing's mean can depend on the time steps. The metal and each calculated compound of the film's two elements can grow, with no barrier to nucleation or to mixing, though a bare metal atom reaches a compound only through its pure solid, and one atomic layer of the earlier film can react in each cycle, or in the whole of a reactant's run by itself. Many windows rest on that depth. Si or B that nothing takes up stays adsorbed, so its dose limits itself by assumption. Bare foreign adatoms that are under 1e-20 a site name no solid, unless the face also holds islands of them, or bare carbon chains.", "crowding": "A fragment's binding weakens as in DFT's layers of it, or of one with the same two or more atoms other than H, and steeply beyond the densest, which a small cell can make too sharp for a large ligand. Any other, and NH3, is raised by the layer's spreading pressure times its van der Waals footprint, and if it's volatile by at most its binding. Any attraction in DFT's layers is left out, unless single atoms gather into islands. A gas with a calculated vapour pressure counts as volatile above 1e-4 Pa, a sharp switch that can itself start or stop the growth. Only this cycle's own layers lend their curves, so another cycle on this face may crowd the same fragment differently. A molecule that may lie on top of the layer takes almost no room, so one that evaporates slowly can pile up past a layer. A metal complex's saddle is raised as its reactants are, and any other by the mean of its two sides. There are no hydrogen bonds between unlike species, so NH3 and H2O are hindered too much. In 5678 of our rev-vdW-DF2 calculations of a fragment or a saddle in a layer of another, made after this rule was chosen, the mean rise was 0.52 eV, and 0.80 eV by this rule, whose mean error was 0.50 eV (77% of the rises' mean size). 40% of those layers were of O, CO, Cl or F, and 75% on pure metals. A full layer can jam, since a step's products need their whole size in it, which can give a false lack of growth. Growth can be very sensitive to those sizes: making one residue 7% smaller cut one cycle's a hundredfold, and giving fragments that differ only in H their own sizes, in place of one, moved some onsets by over 200 K, in several functionals alike. The model also assumes that H crowds only H, that bare metal atoms crowd only each other, that a co-reactant's own O, N, halogen, Si, B, Al or Zn species crowd only each other (but for O beside a halide or oxide precursor), and that all the rest crowd each other. In DFT's layers those groups do crowd each other. The assumption stands in for a real layer's defects and for reactions on top of it, so the groups' amounts can add up to more than a real face holds. One further run has a single group."}, "checks_against_measurements": ["This model missed our pass mark against published processes (70% of each outcome right, and temperatures within 50 K, better than guessing their median and 75% in order). So did an earlier version, whose cases guided its changes. It ran at its own doses, on flat faces, and is fitted to no case, but wasn't built blind to any. Growth counted, self-limited or not, at any temperature that the paper tried, unless one foreign solid stayed favoured. The figures are rev-vdW-DF2's. Its new cases are too few for a pass. Of 6 processes that grew the metal, it grew it in 3, but all of those are just old cases with one more dose. In 6 that grew an oxide or a nitride, it grew no metal, but nothing else either. For 7 precursors, its temperatures of decomposition were a mean 219 K from the published ones (42% of the absolute temperature; +162 K with its sign), or 120 K (23%; +40 K) if their carbon can become graphite, against 85 K for guessing their median. Many of the published ones are only upper bounds, and one is disputed. On the old cases, which are no test of the changes, it grew the metal in 19 of the 24 that did (RPBE in 4, and rev-vdW-DF2 in 2 if every adsorbate crowds every other), and wrongly in 3 of the 11 that didn't. It was off by 78 K (16%; +58 K) in 18 lowest reported temperatures of growth, against 47 K for guessing, and by 267 K (50%; +255 K) in 8 of decomposition, or 126 K (24%; +37 K) with graphite, against 86 K. Temperatures outside 50 to 650 °C count as those ends, and without graphite 9 of the 15 precursors didn't decompose below 650 °C. Most of the processes that grew the metal burn the ligands of Ru, Rh or Ir, and none confirms the model's growth from a chloride, or of a silicide or an aluminide.", "The model also missed our pass mark on published processes for Co, Cu, Ni, Pt, W and four nitrides, with no silicide or aluminide among them. They were listed beforehand, but the model was then changed after runs on closely related cycles, and a few weren't calculated. In rev-vdW-DF2 it grew the metal in 13 of 15 that did (7 if every adsorbate crowds every other, and 4 in RPBE), though two of those were only a Cu precursor's own decomposition. The count stayed at 13 until more of nitrogen's steps were added, which made it 14, but that came after these results had been seen, so the gain is no test. It grew the metal in just 2 of 12 more that had been set aside as poorer tests. It grew a conducting nitride in 2 of 10 that did, and only from 450 °C. Of 28 that gave an oxide, another nitride or nothing, it wrongly grew the conductor in 11 (4 with that crowding), and nothing in 14. With O₂ or O₃ as the only co-reactant, all 12 processes of Co, Cu, Ni and W really gave oxides, but it gave the metal in 7. It was off by a mean 122 K (23% of the absolute temperature; +89 K with its sign) in 11 lowest reported temperatures of growth, most of all on the nitrides, against 79 K for guessing their median. In 11 temperatures of decomposition, many only bounds and none on Cu or Ni, it was off by 264 K (51%; +264 K), or 135 K (26%; +84 K) with graphite, against 66 K. Those figures count as 650 °C the 2 that didn't grow below that, and the 7 that didn't decompose (1 with graphite).", "Against the tabulated enthalpies of 26 whole reactions of 12 precursors (halides, carbonyls and RuO₄), for each molecule of precursor, the mean absolute error was 1.57 eV (47% of the mean size) in rev-vdW-DF2, 1.59 (47%) in r²SCAN+rVV10, 1.94 (57%) in optB88-vdW and 1.76 (52%) in RPBE. Every one was too far uphill in every method, so the methods' spread doesn't show this error. VASP repeated three of them in all but RPBE, and was a further 0.05 to 0.36 eV uphill (2% to 13% of the error). In rev-vdW-DF2, 93 differences between them of over 0.3 eV (5.1 on average) were 15% off, and 95% had the right sign. So rev-vdW-DF2 missed our pass mark (0.5 eV and 15%). For 3 that burn two precursors' ligands, the mean absolute error was 5.53 eV (8.9% of the mean size) in rev-vdW-DF2, 4.46 (7.1%) in r²SCAN+rVV10, 5.67 (9.1%) in optB88-vdW and 4.88 (7.8%) in RPBE. So rev-vdW-DF2 missed our pass mark (the same).", "Against 15 barriers of small molecules on Ru, Rh, Ir and NiAl, derived from measurements (three are those of functionals that match molecular beams, one of them RPBE), the mean absolute error was 0.41 eV (46% of the mean size) in rev-vdW-DF2, 0.50 (55%) in r²SCAN+rVV10, 0.35 (39%) in optB88-vdW and 0.16 (18%) in RPBE. On average rev-vdW-DF2 put the 7 from the gas 0.56 eV (77%) too low, the 5 splittings on the surface 0.29 eV (31%) too low and the 3 recombinations 0.28 eV (22%) too high. In rev-vdW-DF2, 29 differences between them of over 0.2 eV (0.87 on average) were 58% off, and 86% had the right sign. So rev-vdW-DF2 missed our pass mark (0.2 eV and 25%, with differences under 50% off and 85% right in sign). RPBE met it. Trends between faces are barely tested. No measured case had a halogen, a precursor or a large ligand, or was on Mo or a silicide.", "Against 9 binding energies of H, O and small molecules on Ru, Rh and Ir, derived from measurements, the mean absolute error was 0.33 eV (29% of the mean size) in rev-vdW-DF2, 0.49 (43%) in r²SCAN+rVV10, 0.33 (29%) in optB88-vdW and 0.29 (25%) in RPBE. In rev-vdW-DF2, all of them were too strong. RPBE's error is mostly that of NH₃ and two alkanes, which it binds too weakly or not at all. In rev-vdW-DF2, 7 differences between them of over 0.2 eV (0.61 on average) were 25% off, and 100% had the right sign. So rev-vdW-DF2 missed our pass mark (0.2 eV and 25%, with differences under 50% off and 85% right in sign). Trends between faces are barely tested. No measured case had a halogen, a precursor or a large ligand, or was on Mo or a compound."], "this_network": {"fragments": 54, "steps": {"with a saddle": 78, "with no saddle on their lowest proposed path": 3, "with an estimated top": 2, "dropped, since a fragment of theirs falls apart by itself": 2, "left out for want of a value": 1}, "layers": 12, "left_out": ["SiCl* + H* → HCl* + Si*"]}, "how_steps_are_given": "Each functional's list is the reaction energy and the barrier (electronic, in eV), and log10 of the rate constant per second at 200, 300 and 400 °C. All are for the bare face, and count from reactants that lie apart, so crowding changes them. A rate is the constant times each reactant's coverage, and a landing's is for one site at its dose's pressure. The bonds and the prefactor are rev-vdW-DF2's, and the prefactor goes with the electronic barrier at 300 °C. The lists of fastest steps rank only scissions, chosen transfers and desorption, and not additions or most other reverse steps, which may be faster.", "cycle": {"simulation": "rev-vdW-DF2's at 400 °C", "outcome": "no growth of TiSi2, with solid SiC favoured", "route": "A closed route for one unit of film, which doesn't run at any useful rate. It's pieced together from the commonest steps in any of that simulation's cycles, with a preference for taking up a co-reactant and for ordinary by-products.", "net": {"reaction": "Ti(CH3)Cl3(g) + 2 SiH3Cl(g) → TiSi2(s) + 1/8 C2H4(g) + 1/4 H2(g) + 3/4 CH4(g) + 5 HCl(g)", "electronic energy, and free energy at 200, 300 and 400 °C with each gas at 1 bar, in eV": {"rev-vdW-DF2": [2.66, 1.04, 0.71, 0.38], "r²SCAN+rVV10": [3.03, 1.41, 1.08, 0.75], "optB88-vdW": [3.34, 1.72, 1.39, 1.06], "RPBE": [2.92, 1.3, 0.97, 0.64]}, "agreement": "The functionals agree on the sign at 300 °C, where they differ by up to 0.68 eV, or 66% of its mean size.", "by_other_methods": {"about": "Enthalpy at 298 K, partly from measurement. The gases and the solid's free atoms are in each method, in Gaussians, with rev-vdW-DF2's vibrations. The atoms condense by their elements' measured enthalpies of sublimation (CRC Handbook, 2000), and a compound forms from its elements in rev-vdW-DF2. It has no spin–orbit coupling, whose lowering of a heavy atom would put deposition further downhill. No rate or simulation uses it. Against the tabulated enthalpies of 12 reductions of gaseous halides and oxides by H₂, the mean absolute error was 0.46 eV (20% of the mean size) in ωB97M-V, 0.55 (23%) in ωB97M(2) and 0.35 (15%) in CCSD(T). So ωB97M-V missed our pass mark (0.5 eV and 15%). On the 26 reactions by which the slabs' methods were checked, the mean absolute error was 0.72 eV (21% of the mean size) in ωB97M-V, 0.85 (25%) in ωB97M(2) and 0.32 (9.4%) in CCSD(T). On the 3 that burn ligands, the mean absolute error was 1.68 eV (2.7% of the mean size) in ωB97M-V, 1.68 (2.7%) in ωB97M(2) and 0.32 (2.1%) in CCSD(T) (on the 1 that gave a value). No scored case had Rh or Ir.", "enthalpy_at_25_°C_eV": {"CCSD(T)": 2.08, "ωB97M-V": 1.89, "ωB97M(2)": 2.09}}}, "doses": [{"dose": "Ti(CH3)Cl3", "sum": "1/2 TiSi2(s) + Ti(CH3)Cl3(g) → 3/2 TiCl2* + 3/4 CH4(g) + 1/8 C2* + Si*", "steps": [{"step": "Ti(CH3)Cl3(g) → Ti(CH3)Cl3*", "rev-vdW-DF2": [-3.15, 0.0, 3.8, 3.8, 3.7], "r²SCAN+rVV10": [-3.23, 0.0, 3.8, 3.8, 3.7], "optB88-vdW": [-3.13, 0.0, 3.8, 3.8, 3.7], "RPBE": [-1.48, 0.0, 3.8, 3.8, 3.7]}, {"step": "Ti(CH3)Cl3* → TiCl3* + CH3*", "note": "Its lowest proposed path had no saddle. Any further barrier is the height of a pose on that path over the lowest one.", "rev-vdW-DF2": [-0.87, 0.0, 13.0, 13.1, 13.1], "r²SCAN+rVV10": [-1.03, 0.0, 13.0, 13.1, 13.1], "optB88-vdW": [-0.91, 0.0, 13.0, 13.1, 13.1], "RPBE": [-1.11, 0.0, 13.0, 13.1, 13.1], "log10_prefactor": 13.1}, {"step": "TiCl3* → TiCl2* + Cl*", "rev-vdW-DF2": [-0.17, 0.72, 4.7, 6.1, 7.0], "r²SCAN+rVV10": [-0.11, 0.82, 3.7, 5.2, 6.3], "optB88-vdW": [-0.17, 0.77, 4.2, 5.6, 6.6], "RPBE": [-0.16, 0.88, 3.0, 4.7, 5.8], "bonds_at_the_saddle": "Ti–Cl 3.29 Å", "log10_prefactor": 12.4}, {"step": "CH3* → CH2* + H*", "times": "1/4", "rev-vdW-DF2": [0.02, 0.8, 5.5, 6.7, 7.6], "r²SCAN+rVV10": [0.04, 0.84, 5.0, 6.3, 7.3], "optB88-vdW": [0.06, 0.83, 5.1, 6.4, 7.4], "RPBE": [0.19, 0.89, 4.5, 5.9, 6.9], "bonds_at_the_saddle": "C–H 1.67 Å", "log10_prefactor": 13.7}, {"step": "CH2* → CH* + H*", "times": "1/4", "rev-vdW-DF2": [0.16, 0.8, 5.6, 7.0, 7.9], "r²SCAN+rVV10": [0.13, 0.88, 4.8, 6.2, 7.3], "optB88-vdW": [0.1, 0.83, 5.3, 6.7, 7.6], "RPBE": [0.25, 0.82, 5.4, 6.7, 7.7], "bonds_at_the_saddle": "C–H 1.66 Å", "log10_prefactor": 13.9}, {"step": "CH* → C* + H*", "times": "1/4", "rev-vdW-DF2": [0.74, 1.53, -1.9, 0.7, 2.6], "r²SCAN+rVV10": [0.84, 1.72, -4.0, -1.0, 1.1], "optB88-vdW": [0.7, 1.61, -2.8, 0.0, 2.0], "RPBE": [0.85, 1.56, -2.3, 0.4, 2.3], "bonds_at_the_saddle": "C–H 1.71 Å", "log10_prefactor": 14.2}, {"step": "CH3* + H* → CH4*", "times": "3/4", "rev-vdW-DF2": [-0.33, 0.63, 7.4, 8.5, 9.3], "r²SCAN+rVV10": [-0.35, 0.66, 7.1, 8.3, 9.1], "optB88-vdW": [-0.35, 0.63, 7.4, 8.5, 9.4], "RPBE": [-0.51, 0.54, 8.4, 9.3, 10.0], "bonds_at_the_saddle": "C–H 1.75 Å", "log10_prefactor": 14.1}, {"step": "CH4* → CH4(g)", "times": "3/4", "rev-vdW-DF2": [0.44, 0.44, 9.9, 10.6, 11.0], "r²SCAN+rVV10": [0.51, 0.51, 9.2, 10.0, 10.5], "optB88-vdW": [0.46, 0.46, 9.8, 10.4, 10.9], "RPBE": [0.04, 0.04, 13.0, 13.1, 13.1], "log10_prefactor": 14.5}, {"step": "2 C* → C2*", "times": "1/8", "rev-vdW-DF2": [-0.7, 0.98, 2.5, 4.3, 5.5], "r²SCAN+rVV10": [-0.61, 1.2, 0.1, 2.3, 3.9], "optB88-vdW": [-0.44, 1.04, 1.8, 3.7, 5.0], "RPBE": [-0.84, 0.9, 3.3, 5.0, 6.1], "bonds_at_the_saddle": "C–C 2.20 Å", "log10_prefactor": 12.9}, {"step": "1/2 TiSi2(s) → 1/2 Ti(s) + Si*", "reaction_energy_eV": {"rev-vdW-DF2": 0.21, "r²SCAN+rVV10": 0.22, "optB88-vdW": 0.13, "RPBE": 0.18}}, {"step": "Ti(s) → Ti*", "times": "1/2", "reaction_energy_eV": {"rev-vdW-DF2": 0.28, "r²SCAN+rVV10": 0.21, "optB88-vdW": 0.27, "RPBE": 0.27}}, {"step": "Ti* + Cl* → TiCl*", "times": "1/2", "rev-vdW-DF2": [-0.63, 0.19, 10.1, 10.5, 10.7], "r²SCAN+rVV10": [-0.68, 0.2, 10.1, 10.4, 10.7], "optB88-vdW": [-0.6, 0.21, 10.0, 10.3, 10.6], "RPBE": [-0.62, 0.24, 9.6, 10.0, 10.3], "bonds_at_the_saddle": "Ti–Cl 5.00 Å", "log10_prefactor": 12.2}, {"step": "TiCl* + Cl* → TiCl2*", "times": "1/2", "rev-vdW-DF2": [-0.85, 0.3, 9.0, 9.6, 10.0], "r²SCAN+rVV10": [-0.92, 0.35, 8.5, 9.2, 9.6], "optB88-vdW": [-0.84, 0.33, 8.7, 9.3, 9.8], "RPBE": [-0.79, 0.4, 8.0, 8.7, 9.2], "bonds_at_the_saddle": "Ti–Cl 3.40 Å", "log10_prefactor": 12.2}]}, {"dose": "SiH3Cl", "sum": "3/2 TiCl2* + 2 SiH3Cl(g) + 1/8 C2* + Si* → 3/2 TiSi2(s) + 1/8 C2H4(g) + 1/4 H2(g) + 5 HCl(g)", "steps": [{"step": "SiH3Cl(g) → SiH3Cl*", "times": "2", "rev-vdW-DF2": [-1.58, 0.0, 5.0, 5.0, 4.9], "r²SCAN+rVV10": [-1.61, 0.0, 5.0, 5.0, 4.9], "optB88-vdW": [-1.51, 0.0, 5.0, 5.0, 4.9], "RPBE": [-0.7, 0.0, 5.0, 5.0, 4.9]}, {"step": "TiCl2* → TiCl* + Cl*", "times": "3/2", "rev-vdW-DF2": [0.85, 1.15, 0.5, 2.7, 4.2], "r²SCAN+rVV10": [0.92, 1.27, -0.7, 1.6, 3.3], "optB88-vdW": [0.84, 1.16, 0.4, 2.6, 4.1], "RPBE": [0.79, 1.19, 0.1, 2.3, 3.9], "bonds_at_the_saddle": "Ti–Cl 3.40 Å", "log10_prefactor": 12.8}, {"step": "SiH3Cl* → SiH2Cl* + H*", "times": "2", "rev-vdW-DF2": [-0.27, 0.02, 13.0, 13.1, 13.1], "r²SCAN+rVV10": [-0.38, 0.01, 13.0, 13.1, 13.1], "optB88-vdW": [-0.2, 0.03, 13.0, 13.0, 13.0], "RPBE": [-0.37, 0.01, 13.0, 13.1, 13.1], "bonds_at_the_saddle": "Si–H 1.91 Å", "log10_prefactor": 13.2}, {"step": "SiH2Cl* → SiHCl* + H*", "times": "2", "rev-vdW-DF2": [-0.27, 0.35, 10.2, 10.8, 11.2], "r²SCAN+rVV10": [-0.26, 0.39, 9.8, 10.4, 10.9], "optB88-vdW": [-0.25, 0.38, 9.9, 10.5, 10.9], "RPBE": [-0.1, 0.35, 10.2, 10.8, 11.2], "bonds_at_the_saddle": "Si–H 2.16 Å", "log10_prefactor": 13.9}, {"step": "SiHCl* → SiCl* + H*", "times": "2", "note": "In DFT further bonds parted beyond its top.", "rev-vdW-DF2": [0.33, 0.37, 9.5, 10.2, 10.6], "r²SCAN+rVV10": [0.37, 0.49, 8.3, 9.2, 9.8], "optB88-vdW": [0.33, 0.38, 9.4, 10.1, 10.5], "RPBE": [0.2, 0.4, 9.2, 9.9, 10.4], "bonds_at_the_saddle": "Si–H 2.22 Å", "log10_prefactor": 13.4}, {"step": "SiCl* → Cl* + Si*", "times": "2", "rev-vdW-DF2": [-1.02, 0.01, 12.1, 12.1, 12.1], "r²SCAN+rVV10": [-0.97, 0.02, 12.0, 12.0, 12.0], "optB88-vdW": [-1.07, 0.01, 12.1, 12.1, 12.1], "RPBE": [-0.91, 0.02, 12.0, 12.0, 12.1], "bonds_at_the_saddle": "Si–Cl 2.11 Å", "log10_prefactor": 12.2}, {"step": "TiCl* → Ti* + Cl*", "times": "3/2", "rev-vdW-DF2": [0.63, 0.82, 3.6, 5.2, 6.2], "r²SCAN+rVV10": [0.68, 0.88, 3.0, 4.7, 5.8], "optB88-vdW": [0.6, 0.81, 3.7, 5.2, 6.3], "RPBE": [0.62, 0.87, 3.2, 4.8, 5.9], "bonds_at_the_saddle": "Ti–Cl 5.00 Å", "log10_prefactor": 12.4}, {"step": "C2* + H* → CHC*", "times": "1/8", "rev-vdW-DF2": [-0.15, 0.78, 5.1, 6.6, 7.6], "r²SCAN+rVV10": [-0.16, 0.83, 4.6, 6.1, 7.2], "optB88-vdW": [-0.17, 0.81, 4.7, 6.2, 7.3], "RPBE": [-0.21, 0.79, 5.0, 6.5, 7.5], "bonds_at_the_saddle": "C–H 1.62 Å", "log10_prefactor": 13.4}, {"step": "CHC* + H* → CH2C*", "times": "1/8", "rev-vdW-DF2": [-0.49, 0.59, 6.8, 7.9, 8.7], "r²SCAN+rVV10": [-0.53, 0.59, 6.7, 7.9, 8.7], "optB88-vdW": [-0.55, 0.59, 6.8, 7.9, 8.7], "RPBE": [-0.68, 0.53, 7.4, 8.5, 9.2], "bonds_at_the_saddle": "C–H 1.72 Å", "log10_prefactor": 13.1}, {"step": "CH2C* + H* → CH2CH*", "times": "1/8", "rev-vdW-DF2": [-0.22, 0.53, 8.0, 8.9, 9.6], "r²SCAN+rVV10": [-0.28, 0.55, 7.8, 8.8, 9.5], "optB88-vdW": [-0.22, 0.58, 7.5, 8.5, 9.3], "RPBE": [-0.25, 0.54, 7.9, 8.9, 9.5], "bonds_at_the_saddle": "C–H 1.68 Å", "log10_prefactor": 13.6}, {"step": "CH2CH* + H* → C2H4*", "times": "1/8", "rev-vdW-DF2": [0.0, 0.85, 3.7, 5.3, 6.5], "r²SCAN+rVV10": [-0.04, 0.91, 3.1, 4.8, 6.1], "optB88-vdW": [-0.01, 0.86, 3.6, 5.3, 6.4], "RPBE": [-0.16, 0.77, 4.5, 6.0, 7.0], "bonds_at_the_saddle": "C–H 1.52 Å", "log10_prefactor": 12.8}, {"step": "C2H4* → C2H4(g)", "times": "1/8", "rev-vdW-DF2": [1.35, 1.35, 3.5, 5.9, 7.6], "r²SCAN+rVV10": [1.51, 1.51, 1.8, 4.5, 6.4], "optB88-vdW": [1.31, 1.31, 4.0, 6.3, 7.9], "RPBE": [0.65, 0.65, 11.0, 12.1, 12.8], "log10_prefactor": 17.8}, {"step": "Cl* + H* → HCl(g)", "times": "5", "note": "No minimum was found for HCl*, whose pieces stand for it.", "rev-vdW-DF2": [2.25, 2.25, -8.7, -4.5, -1.7], "r²SCAN+rVV10": [2.33, 2.33, -9.5, -5.2, -2.3], "optB88-vdW": [2.33, 2.33, -9.5, -5.2, -2.2], "RPBE": [1.76, 1.76, -3.4, -0.2, 2.0], "log10_prefactor": 15.3}, {"step": "2 H* → H2*", "times": "1/4", "rev-vdW-DF2": [0.09, 0.53, 7.7, 8.7, 9.4], "r²SCAN+rVV10": [0.08, 0.51, 8.0, 8.9, 9.5], "optB88-vdW": [0.07, 0.58, 7.2, 8.2, 9.0], "RPBE": [0.02, 0.5, 8.0, 8.9, 9.6], "bonds_at_the_saddle": "H–H 1.12 Å", "log10_prefactor": 13.3}, {"step": "H2* → H2(g)", "times": "1/4", "rev-vdW-DF2": [0.39, 0.39, 10.4, 10.9, 11.3], "r²SCAN+rVV10": [0.43, 0.43, 9.9, 10.5, 11.0], "optB88-vdW": [0.38, 0.38, 10.4, 11.0, 11.3], "RPBE": [0.17, 0.17, 12.7, 12.8, 12.9], "log10_prefactor": 14.3}, {"step": "Ti* → Ti(s)", "times": "3/2", "reaction_energy_eV": {"rev-vdW-DF2": -0.28, "r²SCAN+rVV10": -0.21, "optB88-vdW": -0.27, "RPBE": -0.27}}, {"step": "1/2 Ti(s) + Si* → 1/2 TiSi2(s)", "times": "3", "reaction_energy_eV": {"rev-vdW-DF2": -0.21, "r²SCAN+rVV10": -0.22, "optB88-vdW": -0.13, "RPBE": -0.18}}]}]}, "competing_reactions": {"fastest_steps_of_each_reactant_and_ligand": {"Ti(CH3)Cl3*": [{"step": "Ti(CH3)Cl3* → TiCl3* + CH3*", "values": "as above"}, {"step": "Ti(CH3)Cl3* → Ti(CH3)Cl2* + Cl*, with no saddle by assumption", "note": "Many starts of Ti(CH3)Cl3* fell apart as they relaxed on the learned potential PET-MAD, so the simulation lets it split and rejoin with no saddle, beside any path that has one. DFT didn't test that.", "reaction_energy_eV": {"rev-vdW-DF2": -0.88, "r²SCAN+rVV10": -1.0, "optB88-vdW": -0.95, "RPBE": -1.19}}, {"step": "Ti(CH3)Cl3* → Ti(CH3)Cl2* + Cl*", "rev-vdW-DF2": [-0.88, 0.18, 11.1, 11.4, 11.6], "r²SCAN+rVV10": [-1.0, 0.13, 11.6, 11.8, 12.0], "optB88-vdW": [-0.95, 0.17, 11.1, 11.4, 11.6], "RPBE": [-1.19, 0.13, 11.6, 11.8, 11.9], "bonds_at_the_saddle": "Ti–Cl 3.69 Å", "log10_prefactor": 12.9}, {"step": "Ti(CH3)Cl3* → Ti(CH3)Cl3(g)", "rev-vdW-DF2": [3.15, 3.15, -14.0, -8.4, -4.4], "r²SCAN+rVV10": [3.23, 3.23, -15.0, -9.1, -5.1], "optB88-vdW": [3.13, 3.13, -13.9, -8.3, -4.3], "RPBE": [1.48, 1.48, 3.7, 6.2, 8.0], "log10_prefactor": 19.3}], "SiH3Cl*": [{"step": "SiH3Cl* → SiH2Cl* + H*", "values": "as above"}, {"step": "SiH3Cl* → SiH3* + Cl*", "rev-vdW-DF2": [-1.11, 0.21, 10.6, 11.0, 11.2], "r²SCAN+rVV10": [-1.25, 0.2, 10.7, 11.0, 11.3], "optB88-vdW": [-1.12, 0.19, 10.8, 11.1, 11.4], "RPBE": [-1.19, 0.2, 10.6, 11.0, 11.3], "bonds_at_the_saddle": "Si–Cl 3.07 Å", "log10_prefactor": 12.8}, {"step": "SiH3Cl* → SiH3Cl(g)", "rev-vdW-DF2": [1.58, 1.58, -0.1, 2.8, 4.7], "r²SCAN+rVV10": [1.61, 1.61, -0.4, 2.5, 4.5], "optB88-vdW": [1.51, 1.51, 0.7, 3.4, 5.2], "RPBE": [0.7, 0.7, 9.3, 10.5, 11.3], "log10_prefactor": 16.7}], "CH3*": [{"step": "CH3* → CH2* + H*", "values": "as above"}, {"step": "CH3* → CH3(g)", "rev-vdW-DF2": [2.33, 2.33, -7.0, -2.9, -0.1], "r²SCAN+rVV10": [2.25, 2.25, -6.2, -2.2, 0.5], "optB88-vdW": [2.3, 2.3, -6.7, -2.7, 0.2], "RPBE": [1.8, 1.8, -1.4, 1.7, 3.9], "log10_prefactor": 17.5}]}, "the_precursor_alone": {"about": "One dose and purge of the precursor on the clean face at 400 °C, in rev-vdW-DF2's simulation.", "gases_given_off_less_taken_up_per_nm2": {"Ti(CH3)Cl3(g)": -110, "H2(g)": 89, "TiCl3(g)": 73, "C2H2(g)": 33, "TiCl4(g)": 27, "CH3(g)": 22, "CH4(g)": 3.4}, "left_on_each_nm2": {"C2*": 8.1, "Si*": 0.14}, "doubt": "For its gases to leave at 400 °C, the model's crowding has to weaken their binding: TiCl3's by at least 1.8 eV. On a real face they may stay, or react in another way.", "one_of_its_routes": "Ti(CH3)Cl3(g) → TiCl3(g) + CH3(g)", "steps": [{"step": "Ti(CH3)Cl3(g) → Ti(CH3)Cl3*", "values": "as above"}, {"step": "Ti(CH3)Cl3* → TiCl3* + CH3*", "values": "as above"}, {"step": "TiCl3* → TiCl3(g)", "rev-vdW-DF2": [4.41, 4.41, -28.2, -20.2, -14.6], "r²SCAN+rVV10": [4.48, 4.48, -29.0, -20.9, -15.2], "optB88-vdW": [4.41, 4.41, -28.2, -20.2, -14.7], "RPBE": [3.15, 3.15, -14.9, -9.2, -5.3], "log10_prefactor": 18.5}, {"step": "CH3* → CH3(g)", "values": "as above"}]}, "by_thermodynamics": {"about": "Each reactant's most favourable overall reaction by itself or with the film, whatever its rate, among the calculated solids and this network's gases, by rev-vdW-DF2's free energy at 300 °C.", "Ti(CH3)Cl3": {"reaction": "1/4 TiSi2(s) + Ti(CH3)Cl3(g) → 1/2 SiC(s) + 1/2 TiC(s) + 3/4 TiCl4(g) + 3/2 H2(g)", "electronic energy, and free energy at 200, 300 and 400 °C with each gas at 1 bar, in eV": {"rev-vdW-DF2": [-0.47, -1.2, -1.3, -1.4], "r²SCAN+rVV10": [-0.39, -1.12, -1.22, -1.32], "optB88-vdW": [-0.52, -1.25, -1.35, -1.45], "RPBE": [0.02, -0.71, -0.81, -0.91]}, "agreement": "The functionals agree on the sign at 300 °C, where they differ by up to 0.54 eV, or 46% of its mean size."}, "SiH3Cl": {"reaction": "1/4 TiSi2(s) + SiH3Cl(g) → 3/2 Si(s) + 1/4 TiCl4(g) + 3/2 H2(g)", "electronic energy, and free energy at 200, 300 and 400 °C with each gas at 1 bar, in eV": {"rev-vdW-DF2": [-0.28, -0.62, -0.68, -0.75], "r²SCAN+rVV10": [-0.23, -0.58, -0.64, -0.7], "optB88-vdW": [-0.35, -0.69, -0.76, -0.82], "RPBE": [-0.1, -0.44, -0.5, -0.57]}, "agreement": "The functionals agree on the sign at 300 °C, where they differ by up to 0.26 eV, or 40% of its mean size."}}, "decomposition_in_the_gas": {"method": "Single points in Gaussian bases in our DFT code, on PBE0-D3(BJ) structures, for the single steps that a search with the learned potential OrbMol-v2 found likeliest. Saddles have transition-state theory's rates, and bonds that break without one a ceiling, from rejoining at every collision. The rates are for 10 Pa of the vapour in 100 Pa of N2, and are forward ones alone, so less is lost where the products rejoin. Surfaces, chains and routes of several steps aren't counted, and can be far faster. Against 5 measured rates of silanes' and aluminium alkyls' eliminations at high pressure, the rates were off by a mean factor of 18.1 in ωB97M-V, 19.8 in PBE0-D3(BJ) and 86.0 in r²SCAN-D4. As free-energy barriers, in ωB97M-V, 8 differences between them of over 0.2 eV (0.68 on average) were 29% off, and 100% had the right sign. So ωB97M-V missed our pass mark (tenfold, with differences under 50% off and 85% right in sign). No transition metal's rate was checked, nor the slowing at low pressure. These rates aren't in the simulation.", "Ti(CH3)Cl3": {"fastest_at_400_°C": "Ti(CH3)Cl3 → TiCl3 + CH3", "log10 of a ceiling on the calculated channels' forward rate per second at 200, 300 and 400 °C": {"ωB97M-V": [-5.4, -1.9, 0.3], "PBE0-D3(BJ)": [-5.9, -2.3, 0.0], "r²SCAN-D4": [-7.2, -3.2, -0.7], "ωB97M(2)": [-7.0, -3.1, -0.6], "CCSD(T)": [-7.2, -3.2, -0.7]}}, "SiH3Cl": {"fastest_at_400_°C": "SiH3Cl → SiHCl + H2", "log10 of the calculated channels' forward rate per second at 200, 300 and 400 °C": {"ωB97M-V": [-16.1, -11.2, -7.7], "PBE0-D3(BJ)": [-14.9, -10.2, -6.9], "r²SCAN-D4": [-14.4, -9.8, -6.6], "ωB97M(2)": [-17.2, -12.1, -8.5], "CCSD(T)": [-16.5, -11.5, -8.0]}}}}, "simulated_growth": {"about": "Simulated every 25 °C. Growth is the metal's atoms a nm² in the last cycle, and counts from 0.15. It's unlimited, as in chemical vapour deposition, if it's over 30 or if a dose of the precursor by itself still deposits over a quarter as much after 200 to 1,900 s of it, on the shared steps, which lack any traps or routes that this cycle's add. That deposit may then still be changing, by tenfold or more. What one reactant deposits otherwise is named at about that share, and etching is a net loss of the metal. Such rates assume an endless supply of gas. Self-limited growth needn't be saturated, since the cycle may clear the residues that stop a reactant by itself. A window is where growth is self-limited, the metal's share of the deposit is within 9 at.% of the film's, the precursor doesn't go on depositing with its residues, and no foreign solid is named. One is named only if it's favoured at the end of every dose (in unlimited growth, of the precursor's), among the elements and the incomplete set of compounds, nearly all binary, that were calculated. The face also has to hold over one atom a nm² of each of its foreign elements, even if only in whole ligands, so a solid may be favoured within a window too. Of several, the one that gains most for each of its atoms is named, though another may be more stable. All four functionals put every checked deposition from a halide, a carbonyl or RuO4 too far uphill, by about half of its enthalpy's mean size, so a lack of growth, or etching, may be false even where they agree.", "doubt": "Any metal from the precursor by itself grows at this compound face's rates, though it would soon cover the face, so such growth may be false. The precursor's carbon has no sink in the model's main runs, so any that stays shuts the face, and limits the growth by assumption. A lack of deposition by the precursor alone, or a window's upper end, is therefore no sign that it's stable. In the other limit, if its carbon can also become graphite with no barrier, which may be too easy, the precursor alone first goes on depositing at 275 °C in rev-vdW-DF2. Only bare C atoms and chains become graphite, so any other fragments can jam the face, and delay that by over 100 K. TiCl3 leaves as fast as its vapour pressure in the model allows at 200 to 225 °C in r²SCAN+rVV10; 225 to 250 °C in optB88-vdW. That rate is an upper bound, and the pressure can be several powers of ten off, so any etching, onset or end of growth there is unsure. Near or below the simulated amounts of Si*, DFT's layers rebuild the face or react, so their saturation is unsure, and a real face may go on reacting.", "rev-vdW-DF2": {"outcomes": {"50 °C": "no growth of TiSi2", "75 to 650 °C": "no growth of TiSi2, with solid SiC favoured"}, "°C": [100, 150, 200, 250, 300, 350, 400], "Ti in a cycle": [0, 0, 0, 0, 0, 0, 0], "Si in a cycle": [0, 0, 0, 0, 0, 0, 0], "Ti from the precursor alone, with no sink for its carbon": [0, 0, 0, 0.0094, 0, 0, 0], "Ti from the precursor alone, if its residues can form solids, and its carbon graphite, with no barrier": [0, 0, 0, 0.14, 0.65, 4.5, 32], "still_changing_in_the_last_cycle": "250 °C", "C left in broken ligands by its first dose": [3.0, 3.4, 6.6, 6.9, 7.1, 8.1, 16], "at_400_°C_where_the_cycles_give_no_growth": {"left_on_each_nm2": {"Si*": 17, "C2*": 8.2}}}, "r²SCAN+rVV10": {"outcomes": {"50 to 650 °C": "no growth of TiSi2, with solid SiC favoured"}, "°C": [100, 150, 200, 250, 300, 350, 400], "Ti in a cycle": [0, 0, 0, 0, 0, 0, 0], "Si in a cycle": [0, 0, 0, 0, 0, 0, 0], "Ti from the precursor alone, with no sink for its carbon": [0, 0, 0, 0.023, 0, 0, 0], "Ti from the precursor alone, if its residues can form solids, and its carbon graphite, with no barrier": [0, 0, 0, 0.007, 0.57, 1.9, 11], "C left in broken ligands by its first dose": [3.0, 3.0, 3.8, 7.5, 9.2, 12, 16], "at_400_°C_where_the_cycles_give_no_growth": {"left_on_each_nm2": {"Si*": 17, "C2*": 8.2}}}, "optB88-vdW": {"outcomes": {"50 °C": "no growth of TiSi2", "75 to 275 °C": "no growth of TiSi2, with solid SiC favoured", "300 to 325 °C": "no growth of TiSi2, with solid SiC favoured; the precursor by itself deposits more if its residues can form TiC", "350 °C": "unlimited growth, with solid SiC favoured; the precursor by itself deposits more if its residues can form TiC", "375 to 550 °C": "no growth of TiSi2, with solid SiC favoured; the precursor by itself deposits more if its residues can form TiC", "575 to 650 °C": "no growth of TiSi2, with solid SiC favoured"}, "°C": [100, 150, 200, 250, 300, 350, 400], "Ti in a cycle": [0, 0, 0, 0.013, 0.04, 0.37, 0], "Si in a cycle": [0, 0, 0, 0.025, 0.08, 0.73, 0], "Ti from the precursor alone, with no sink for its carbon": [0, 0, 0, 0.016, 0.027, 0.35, 0], "the same if its residues can form solids": [0, 0, 0, 0.026, 0.53, 4.7, 31], "Ti from the precursor alone, if its residues can form solids, and its carbon graphite, with no barrier": [0, 0, 0, 0.027, 0.92, 5.0, 35], "still_changing_in_the_last_cycle": "250 to 300 °C", "earlier_cycles_that_did_grow_where_the_last_doesn't,_if_ten_or_more": {"275 °C": 15, "300 °C": 24, "325 °C": 58, "375 °C": 15}, "C left in broken ligands by its first dose": [3.0, 3.1, 5.8, 6.5, 6.5, 4.0, 8.1], "at_325_°C_where_the_cycles_give_no_growth": {"left_on_each_nm2": {"Si*": 17, "C2*": 7.5, "TiCl3*": 0.23}, "most_limiting_step": "Ti(CH3)Cl* → TiCl* + CH3*, in the dose and purge of Ti(CH3)Cl3. Its barrier on the bare face is 1.18 eV. Made ten times faster both ways, it raises the growth a few cycles later from 0.14 to 0.36, the most of 25 tried that pile up no residue. Over the last 20 of 200 more cycles the mean growth is 0.4 with that haste, and 0.14 without."}}, "RPBE": {"outcomes": {"50 °C": "no growth of TiSi2, with solid C favoured", "75 to 125 °C": "no growth of TiSi2, with solid SiC favoured", "150 to 200 °C": "no growth of TiSi2, with solid C favoured", "225 to 275 °C": "no growth of TiSi2, with solid SiC favoured", "300 °C": "self-limited growth, with solid SiC favoured", "325 to 350 °C": "self-limited growth, with solid SiC favoured; the precursor by itself deposits more if its residues can form TiC", "375 to 600 °C": "no growth of TiSi2, with solid SiC favoured; the precursor by itself deposits more if its residues can form TiC", "625 to 650 °C": "self-limited growth, with solid C favoured; the precursor by itself deposits more if its residues can form TiC"}, "°C": [100, 150, 200, 250, 300, 350, 400], "Ti in a cycle": [0, 0, 0, 0.053, 0.27, 0.66, 0], "Si in a cycle": [0, 0, 0.0068, 0.11, 0.54, 1.3, 0], "Ti from the precursor alone, with no sink for its carbon": [0, 0, 0.0055, 0, 0, 0, 0], "the same if its residues can form solids": [0, 0, 0.0055, 0.029, 0.1, 1.1, 8.7], "Ti from the precursor alone, if its residues can form solids, and its carbon graphite, with no barrier": [0, 0, 0.0051, 0.023, 0.11, 1.1, 7.7], "still_changing_in_the_last_cycle": "450 °C", "C left in broken ligands by its first dose": [3.7, 4.4, 5.8, 5.1, 3.7, 2.2, 5.4], "at_275_°C_where_the_cycles_give_no_growth": {"left_on_each_nm2": {"Si*": 14, "TiCl2*": 2.1, "C2*": 1.0, "TiCl3*": 0.51}, "most_limiting_step": "TiCl* → Ti* + Cl*, in the dose and purge of Ti(CH3)Cl3. Its barrier on the bare face is 0.87 eV. Made ten times faster both ways, it raises the growth a few cycles later from 0.12 to 0.28, the most of 26 tried that pile up no residue. Over the last 20 of 200 more cycles the mean growth is 0.28 with that haste, and 0.12 without. It makes a bare adatom, which real growth may not need."}}, "rev-vdW-DF2, if every adsorbate crowds every other": {"50 °C": "no growth of TiSi2", "75 to 100 °C": "no growth of TiSi2, with solid SiC favoured", "125 to 275 °C": "no growth of TiSi2", "300 °C": "no growth of TiSi2; the precursor by itself deposits more if its residues can form TiC", "325 to 650 °C": "no growth of TiSi2"}, "rev-vdW-DF2, if a metal atom can join or leave the film with one halogen, as at a kink": {"50 °C": "no growth of TiSi2", "75 to 650 °C": "no growth of TiSi2, with solid SiC favoured"}}, "one_simulated_cycle": {"about": "Cycle 100 of rev-vdW-DF2's simulation at 400 °C, on each nm². Only the largest amounts are given.", "doses": [{"dose": "Ti(CH3)Cl3", "gases_given_off_less_taken_up": {}, "left_after_its_purge": {"Si*": 17, "C2*": 8.2}, "change_in_solids": {}}, {"dose": "SiH3Cl", "gases_given_off_less_taken_up": {}, "left_after_its_purge": {"Si*": 17, "C2*": 8.2}, "change_in_solids": {}}]}, "simulated_window_up_to_400_°C": {"rev-vdW-DF2": "none", "r²SCAN+rVV10": "none", "optB88-vdW": "none", "RPBE": "none", "agreement": "No functional has one.", "rev-vdW-DF2, if every adsorbate crowds every other": "none", "rev-vdW-DF2, if the steps whose tops weren't found have no barrier": "none", "rev-vdW-DF2, if a metal atom can join or leave the film with one halogen, as at a kink": "none", "self-limited growth, without the window's other conditions": {"rev-vdW-DF2": "none", "r²SCAN+rVV10": "none", "optB88-vdW": "none", "RPBE": "300 to 350 °C"}}}